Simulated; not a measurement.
{"formula": "ScSe3", "space_group": "Cmcm", "property": "one free layer's structure and bands, and the energy to peel it off the crystal", "method": {"name": "r²SCAN+rVV10", "program": "dft", "known_error": "In our tests its exfoliation energies lay within the wide scatter of measurements for three crystals and 35% under the one measurement for a fourth, and of gapless layers only graphene has been compared, whose work function it put 0.3 eV too low."}, "notes": ["The layer's values leave out spin–orbit coupling.", "The shortest contact between the crystal's layers is Se–Se.", "The layer was relaxed with about 14 Å of vacuum between its images, keeping its symmetry, and wasn't tested for distortions or unstable vibrations. Its cell is converged to about 0.3% by its stress, with any steps made between relaxations in fixed cells.", "The space group and the ground state are the bulk crystal's, as are the sizes of the errors in the later notes, though their warnings about the method hold for the layer too."], "values": {"exfoliation_energy_meV_per_Å2": 24.6, "exfoliation_energy_meV_per_atom": 44, "layer_band_gap_eV": 0.0, "layer_states_at_fermi_level_per_eV_per_atom": 0.16, "layer_work_function_eV": 5.29, "layer_magnetic_order": "none", "layer_thickness_between_outermost_nuclei_Å": 8.16, "layer_strain_when_freed_percent": {"least": -0.3, "greatest": 0.3}, "layer_spacing_in_the_crystal_Å": 11.7, "shortest_contact_between_layers_Å": 4.0}, "structure": {"free_layer": {"layer_group_in_its_standard_setting": "p4/nmm", "cell": {"a": 3.795, "b": 3.795, "gamma": 90.0}, "columns": ["element", "x", "y", "height_Å"], "atoms": [["Sc", 0.5, 0.5, -1.824], ["Sc", 0.0, 0.0, 1.824], ["Se", 0.0, 0.5, -4.082], ["Se", 0.5, 0.0, -4.082], ["Se", 0.0, 0.0, -1.009], ["Se", 0.5, 0.5, 1.009], ["Se", 0.0, 0.5, 4.082], ["Se", 0.5, 0.0, 4.082]], "relaxed_in": "r²SCAN+rVV10"}, "bulk_crystal": {"cell": {"a": 3.785, "b": 23.4, "c": 3.805}, "sites": [["Sc", "4c", 0, 0.1722, 0.25], ["Se", "4c", 0, 0.2931, 0.25], ["Se", "4c", 0, 0.5753, 0.25], ["Se", "4c", 0, 0.9247, 0.25]], "relaxed_in": "r²SCAN+rVV10", "starting_structure": "a calculated one from the Alexandria database"}}, "ground_state": {"method": "r²SCAN+rVV10", "program": "dft", "energy_above_hull_meV_per_atom": 84, "magnetic_order": "none"}, "run_times": {"this_property": ["r²SCAN+rVV10 single point, 5 runs (8 atoms): from 16 s to 37 s (both of those: 1,350 k-points) on 16 vCPUs (AMD EPYC), summing to 1.8 min.", "r²SCAN+rVV10 single point, 2 runs (8 atoms, 225 k-points, cell with vacuum): 17 to 23 s each on 4 vCPUs (AMD EPYC).", "r²SCAN+rVV10 relaxation in a fixed cell, 2 runs (8 atoms, 225 k-points, cell with vacuum, 4 steps): 8 to 11 s each on 16 vCPUs (AMD EPYC).", "r²SCAN+rVV10 single point with band energies (8 atoms, 225 k-points, bands at 96 k-points, cell with vacuum): 11 s on 16 vCPUs (AMD EPYC).", "Together these used 39 vCPU-minutes."]}}